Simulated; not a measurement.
{"formula": "In2SiO5", "space_group": "Pnnm", "property": "large polarons", "method": {"name": "r²SCAN, by Fröhlich's model and Feynman's solution of it, from the band masses, the Born charges and the vibrations at Γ", "program": "dft", "known_error": "In our tests on six simple semiconductors and halides, the electrons' coupling lay within 20% of the value that follows from measurements in five (listed by Devreese, arXiv:cond-mat/0004497) and was half of it in CuCl (whose measured phonon we took from memory), and holes, edges of d or f bands and compounds of Pb, Bi or Po weren't tested."}, "notes": ["Spin–orbit coupling is left out. Where an edge is made of the levels of In, other than s levels, it can change that carrier's mass severalfold, and the other values change with the mass.", "Masses are in electron masses, at the polar phonons' energy from each band edge, and α is the Fröhlich coupling. The model leaves out short-range forces, which can trap a carrier whatever its α.", "Here k is in the reciprocal vectors of the cell that is given.", "The remaining notes are on the crystal's structure and ground state.", "The gap in r²SCAN is typically 20 to 30% too narrow, by our tests."], "caution": "Some of these results are doubtful; see the notes after them.", "values": {"electron_frohlich_coupling": 1.6, "electron_polaron_binding_meV": 108, "electron_polaron_mass_m_e": 0.48, "hole_frohlich_coupling": null, "hole_polaron_binding_meV": null, "hole_polaron_mass_m_e": null, "mean_longitudinal_polar_phonon_meV": 66}, "structure": {"cell": {"a": 8.48, "b": 8.612, "c": 6.267}, "sites": [["In", "4e", 0, 0, 0.2425], ["In", "4g", 0.1418, 0.3613, 0], ["Si", "4g", 0.2435, 0.7426, 0], ["O", "4g", 0.0963, 0.1316, 0], ["O", "4g", 0.1103, 0.6046, 0], ["O", "4g", 0.4111, 0.643, 0], ["O", "8h", 0.2243, 0.8506, 0.2143]], "relaxed_in": "r²SCAN", "starting_structure": "a calculated one from the Alexandria database"}, "ground_state": {"method": "r²SCAN", "program": "dft", "energy_above_hull_meV_per_atom": 71, "magnetic_order": "none"}, "notes_on_the_results": {"notes": ["ε∞ is 3.15 and ε₀ is 7.34, and 1/ε∞ − 1/ε₀, as a mean over directions, is 0.181. The longitudinal polar modes that screen most lie between 35 and 119 meV. One mean stands for them only roughly.", "Electrons, at Γ: the conductivity mass is 0.35, and α uses ⟨√m⟩² = 0.35. Summed over the polar modes, α is 1.60, and with a mean phonon of 66 meV the length √(ħ/2mω) is 12.8 Å. The polaron is bound by 108 meV, and its mass is 0.48.", "Holes, at the zone-boundary point k = (0.5, 0, 0.5): the conductivity mass is 3.9, and α uses ⟨√m⟩² = 4.3, over 2 bands. Summed over the polar modes, α is 5.68, and with a mean phonon of 65 meV the length √(ħ/2mω) is 3.7 Å. The polaron is bound by 410 meV, and its mass is 89. With the band's anisotropy, the coupling is taken to add to the polaron's mass as α = 7.57 would in a round band. The bands' mixing, which is left out, would make the polaron heavier. By direction and band, the masses run from about 1.3 to 51 or more, so one mass stands for them only roughly. The polaron's binding and mass are unsure, since so strongly coupled a carrier may well trap itself and hop, which a large polaron's model doesn't describe. None of these numbers for the holes counts as a value, since in r²SCAN another valley at a point near k = (0, 0, 0.25), or a flat stretch of the band, lies within 0.05 eV of their edge, and the model leaves that out."]}, "run_times": {"this_property": ["r²SCAN DFPT Γ-point phonons, permittivity and Born charges with their ground state (32 atoms, 54 k-points, further k-points of its own for the field's response): 2.7 min on 16 vCPUs (AMD EPYC).", "r²SCAN single point with band energies, 4 runs (32 atoms, 24 k-points): from 9 s (bands at 21 k-points) to 20 s (bands at 56 k-points) on 16 vCPUs (AMD EPYC), summing to 59 s.", "r²SCAN single point with band energies (32 atoms, 24 k-points, bands at 7 k-points): 20 s on 4 vCPUs (AMD EPYC).", "Together these used 61 vCPU-minutes."]}}